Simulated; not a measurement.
{"formula": "BaFe2Nb2(PO4)6", "space_group": "P2_1/c", "property": "band gap and magnetic moments under pressure", "method": {"name": "r²SCAN+U (U = 2.5 eV on Fe), from cells of slightly less and more volume with the shape and atoms relaxed, at 0 K", "program": "dft", "known_error": "In our tests of r²SCAN on nine mostly stiff crystals without moments, the gap's dE/d ln V was on average 1.0 eV from the measured one and its dE/dP 7 meV per GPa, though a soft crystal's error per GPa can be many times that, and those tests say nothing of a magnet's slopes."}, "notes": ["The remaining notes are on the crystal's structure and ground state.", "In our tests on oxides, the gap in r²SCAN with a U missed measured ones by 0.5 eV on average, and was about as often too wide as too narrow.", "r²SCAN+U can choose the wrong magnetic order, or give one to a crystal that really has none."], "caution": "Some of these results are doubtful; see the notes after them.", "structure": {"cell": {"a": 12.521, "b": 8.512, "c": 9.21, "beta": 95.4}, "sites": [["Ba", "2a", 0, 0, 0], ["Fe", "4e", 0.1483, 0.0009, 0.6908], ["Nb", "4e", 0.3521, 0.5009, 0.7861], ["P", "4e", 0.1063, 0.1465, 0.3551], ["P", "4e", 0.2426, 0.7172, 0.4952], ["P", "4e", 0.3895, 0.1387, 0.634], ["O", "4e", 0.0058, 0.0647, 0.286], ["O", "4e", 0.1072, 0.18, 0.8159], ["O", "4e", 0.1169, 0.1358, 0.5204], ["O", "4e", 0.1608, 0.6935, 0.0752], ["O", "4e", 0.1833, 0.6033, 0.3908], ["O", "4e", 0.2016, 0.0651, 0.2855], ["O", "4e", 0.3031, 0.0471, 0.698], ["O", "4e", 0.317, 0.6239, 0.611], ["O", "4e", 0.3173, 0.6756, 0.9159], ["O", "4e", 0.3846, 0.128, 0.4671], ["O", "4e", 0.3857, 0.1848, 0.1733], ["O", "4e", 0.5, 0.0756, 0.6976]], "relaxed_in": "r²SCAN+U (U = 2.5 eV on Fe)", "starting_structure": "a calculated one from the Materials Project"}, "values": {"gap_slope_with_pressure_meV_per_GPa": 44.9, "gap_slope_with_log_volume_eV": -5.68, "least_direct_gap_slope_with_log_volume_eV": -5.65, "log_moment_slope_with_log_volume": 0.02, "hydrostatic_bulk_modulus_GPa": 126}, "ground_state": {"method": "r²SCAN+U", "program": "dft", "energy_above_hull_meV_per_atom": 0, "band_gap_eV": 2.87, "magnetic_order": "antiferromagnetic"}, "notes_on_the_results": {"notes": ["With 2% less and more volume (steps of 0.02 in ln V), and the shape and atoms relaxed, in the same magnetic order, the pressure changes by +2.60 and −2.45 GPa, which is a bulk modulus of 126 GPa. Each 1% of volume changes a by 0.36%, b by 0.33% and c by 0.31%, and the angles too.", "The r²SCAN+U gap changes by +111 meV when squeezed and by −116 meV when stretched, so dE/d ln V is −5.68 eV and dE/dP is 44.9 meV per GPa.", "The least direct gap changes by +110 meV when squeezed and by −116 meV when stretched, so its dE/d ln V is −5.65 eV and its dE/dP is 44.7 meV per GPa.", "The integral of the spin density's size, which is 0.28 μB per atom, changes by −0.04% when squeezed and by +0.04% when stretched, so d ln m/d ln V is 0.02.", "Its elastic constants didn't settle whether the structure is mechanically stable, and these results are for it with its symmetry kept."]}, "run_times": {"this_property": ["r²SCAN+U relaxation in a fixed cell, 9 runs (70 atoms, 48 k-points, spin-polarised): from 4.4 min (4 steps) to 9.6 min (6 steps) on 16 vCPUs (Intel Xeon), summing to 63 min.", "r²SCAN+U single point with band energies, 3 runs (70 atoms, 48 k-points, spin-polarised): from 2.9 min to 3.6 min (both of those: bands at 48 k-points) on 16 vCPUs (Intel Xeon), summing to 9.6 min.", "Together these used 19 vCPU-hours."]}}